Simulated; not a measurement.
{"formula": "LaCu6", "space_group": "Pnma", "property": "Bader charges", "method": {"name": "r²SCAN, with Bader's analysis of the density", "program": "our DFT code", "known_error": "In our tests on over 100 crystals, our DFT code's and VASP's mean charges of an element differed by 0.01 e in the median, and by about 0.3 e at most, in perchlorates, where our DFT code's match a calculation with all the electrons."}, "notes": ["Sites are numbered by element in the order of the structure's list, and are given only where an element's atoms differ by 0.05 e or more.", "A Bader charge is not an oxidation state: in a salt it's usually smaller, and in an alloy it also counts how the atoms share the space.", "Our own script averages the atoms' charges, and gives any maximum of the density on a bond between two like atoms of a non-metal or metalloid to those atoms.", "Electrons between the atoms, as in an electride, count as an atom's unless the density has a maximum there.", "The remaining notes are on the crystal's structure and ground state.", "A measured crystal that otherwise matches it is reported with a distortion to a lower symmetry, which the calculated one lacks."], "values": {"mean_charges_e": {"La": 1.46, "Cu": -0.24}, "charges_of_unlike_sites_e": {"Cu1": -0.28, "Cu2": -0.21, "Cu3": -0.21, "Cu4": -0.34, "Cu5": -0.21}, "mean_basin_volumes_Å3": {"La": 19.9, "Cu": 14.1}}, "structure": {"cell": {"a": 8.071, "b": 5.095, "c": 10.137}, "sites": [["La", "4c", 0.2382, 0.25, 0.0635], ["Cu", "4c", 0.0992, 0.25, 0.5155], ["Cu", "4c", 0.1801, 0.25, 0.7547], ["Cu", "4c", 0.3503, 0.25, 0.3591], ["Cu", "4c", 0.4347, 0.25, 0.6012], ["Cu", "8d", 0.0653, 0.0038, 0.3099]], "relaxed_in": "r²SCAN", "starting_structure": "a calculated one from the Materials Project"}, "ground_state": {"method": "r²SCAN", "program": "our DFT code", "energy_above_hull_meV_per_atom": 12, "magnetic_order": "none"}, "run_times": {"this_property": ["Our DFT code, r²SCAN single point with Bader charges (28 atoms, 224 k-points): 69 s on 16 vCPUs (AMD EPYC)."]}}